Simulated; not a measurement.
{"series": "A film of a wurtzite-type crystal (0001), 8 cation planes thick, at the polar bulk's lattice, between IrO₂-ended SrIrO₃(001) electrodes", "what_changes": "the film", "about": "These values are gathered from the members' own records, and the series may have further members that aren't given here. A pair of members is compared in the methods that have both. The methods disagree on it if two put it in opposite orders, each by more than any stated margin, and it's otherwise too close to tell if one is within that margin. Signs are counted likewise. A percentage is null where the mean size is within the margin. Agreement between methods doesn't show that they're right.", "quantities": [{"quantity": "the electron barrier at the top electrode, with the polarisation pointing towards it, with HSE06's band edges, in eV", "methods_and_checks": ["Each is a shorted, periodic stack at 0 K, relaxed in r²SCAN+rVV10 in VASP from one domain, with interfaces that the learned potential PET-MAD proposed. The other methods are single points on that structure. The electrodes are strained onto the film, by amounts and in cells that can differ between members. An alloy is one ordered arrangement. A stack with an electrode of pure Fe, Co or Ni has collinear spin, and any other has no spin, even if it's magnetic. A barrier is the distance from the Fermi level to the film's band edge, extrapolated to its outermost cations along the straight line of the electrostatic potential at its middle's atoms, whose slope is the field. In a polar (001) fluorite that line is fitted with a tail from each face, which falls to 31% a plane, so its field is the one that the middle would have without the faces' distortions. The values with HSE06's edges are r²SCAN+rVV10's, moved by HSE06's shift of the edge in the film's bulk, so for one bulk their changes are r²SCAN+rVV10's own. These ideal interfaces miss our marks against measured ones, which are rough, oxidised and full of defects. Our 52 barriers with HSE06's edges are a mean of 0.6 eV (28%) off, counting three that we couldn't calculate as wholly wrong, and their changes between electrodes 0.47 eV (94%), with 71% of signs right. In GaN the Fermi level always came out too near the valence band, by up to 1.2 eV. In our own tests, HSE06 in the whole stack differed from its edges alone by a mean of 0.15 eV, and by up to 0.7 (25%). An electrode twice as thick moved two stacks' barriers by up to 0.07 eV (3%), and Quantum ESPRESSO matched VASP's PBEsol barriers to a mean of 0.01 eV (under 1%). Faces of nearly the same energy can have very different barriers, and the search can miss a lower one. Between HfO₂, Hf₀.₅Zr₀.₅O₂ and ZrO₂ on one electrode, beyond the usual shift between those films, 30% of the barriers differed by over 0.25 eV (14% of their mean), and the worst by 2.5 eV, which can reverse the change on switching. So such a difference may come from the face that was found, and not from the film or electrode."], "members": [{"member": "AlN", "note": "Its cell has 75 Å², with an electrode strained by up to 4%. It has doubts on a distorted electrode and spin. ", "HSE06's edges on r²SCAN+rVV10's line-up": 3.03}, {"member": "GaN", "note": "Its cell has 79 Å², with an electrode strained by up to 2%. It has doubts on a distorted electrode and spin. ", "HSE06's edges on r²SCAN+rVV10's line-up": 1.48}]}, {"quantity": "the electron barrier at the top electrode, with the polarisation pointing towards it, in eV", "methods_and_checks": ["Each is a shorted, periodic stack at 0 K, relaxed in r²SCAN+rVV10 in VASP from one domain, with interfaces that the learned potential PET-MAD proposed. The other methods are single points on that structure. The electrodes are strained onto the film, by amounts and in cells that can differ between members. An alloy is one ordered arrangement. A stack with an electrode of pure Fe, Co or Ni has collinear spin, and any other has no spin, even if it's magnetic. A barrier is the distance from the Fermi level to the film's band edge, extrapolated to its outermost cations along the straight line of the electrostatic potential at its middle's atoms, whose slope is the field. In a polar (001) fluorite that line is fitted with a tail from each face, which falls to 31% a plane, so its field is the one that the middle would have without the faces' distortions. These ideal interfaces miss our marks against measured ones, which are rough, oxidised and full of defects. Our 52 barriers with HSE06's edges are a mean of 0.6 eV (28%) off, counting three that we couldn't calculate as wholly wrong, and their changes between electrodes 0.47 eV (94%), with 71% of signs right. In GaN the Fermi level always came out too near the valence band, by up to 1.2 eV. In our own tests, HSE06 in the whole stack differed from its edges alone by a mean of 0.15 eV, and by up to 0.7 (25%). An electrode twice as thick moved two stacks' barriers by up to 0.07 eV (3%), and Quantum ESPRESSO matched VASP's PBEsol barriers to a mean of 0.01 eV (under 1%). Faces of nearly the same energy can have very different barriers, and the search can miss a lower one. Between HfO₂, Hf₀.₅Zr₀.₅O₂ and ZrO₂ on one electrode, beyond the usual shift between those films, 30% of the barriers differed by over 0.25 eV (14% of their mean), and the worst by 2.5 eV, which can reverse the change on switching. So such a difference may come from the face that was found, and not from the film or electrode."], "members": [{"member": "AlN", "note": "Its cell has 75 Å², with an electrode strained by up to 4%. It has doubts on a distorted electrode and spin. ", "r²SCAN+rVV10": 2.94, "PBEsol": 2.4, "LDA": 2.5, "RPBE": 2.48, "TASK": 3.81}, {"member": "GaN", "note": "Its cell has 79 Å², with an electrode strained by up to 2%. It has doubts on a distorted electrode and spin. ", "r²SCAN+rVV10": 1.1, "PBEsol": 0.78, "LDA": 0.83, "RPBE": 0.86}], "agreement": {"margin": 0.05, "all methods": {"on_each_member's_sign": {"agree": 2, "disagree": 0}, "on_each_pair's_order": {"agree": 1, "disagree": 0}}, "PBEsol against r²SCAN+rVV10": {"on_each_member's_sign": {"agree": 2, "disagree": 0}, "on_each_pair's_order": {"agree": 1, "disagree": 0}, "mean_difference": -0.43, "mean_absolute_difference_as_percent_of_the_mean_size": 21.3, "mean_absolute_difference_in_changes_between_members_as_percent_of_their_mean_size": 12.0}, "LDA against r²SCAN+rVV10": {"on_each_member's_sign": {"agree": 2, "disagree": 0}, "on_each_pair's_order": {"agree": 1, "disagree": 0}, "mean_difference": -0.355, "mean_absolute_difference_as_percent_of_the_mean_size": 17.6, "mean_absolute_difference_in_changes_between_members_as_percent_of_their_mean_size": 9.2}, "RPBE against r²SCAN+rVV10": {"on_each_member's_sign": {"agree": 2, "disagree": 0}, "on_each_pair's_order": {"agree": 1, "disagree": 0}, "mean_difference": -0.35, "mean_absolute_difference_as_percent_of_the_mean_size": 17.3, "mean_absolute_difference_in_changes_between_members_as_percent_of_their_mean_size": 12.0}}}, {"quantity": "the electron barrier at the top electrode, with the polarisation pointing away from it, with HSE06's band edges, in eV", "methods_and_checks": ["Each is a shorted, periodic stack at 0 K, relaxed in r²SCAN+rVV10 in VASP from one domain, with interfaces that the learned potential PET-MAD proposed. The other methods are single points on that structure. The electrodes are strained onto the film, by amounts and in cells that can differ between members. An alloy is one ordered arrangement. A stack with an electrode of pure Fe, Co or Ni has collinear spin, and any other has no spin, even if it's magnetic. A barrier is the distance from the Fermi level to the film's band edge, extrapolated to its outermost cations along the straight line of the electrostatic potential at its middle's atoms, whose slope is the field. In a polar (001) fluorite that line is fitted with a tail from each face, which falls to 31% a plane, so its field is the one that the middle would have without the faces' distortions. The values with HSE06's edges are r²SCAN+rVV10's, moved by HSE06's shift of the edge in the film's bulk, so for one bulk their changes are r²SCAN+rVV10's own. These ideal interfaces miss our marks against measured ones, which are rough, oxidised and full of defects. Our 52 barriers with HSE06's edges are a mean of 0.6 eV (28%) off, counting three that we couldn't calculate as wholly wrong, and their changes between electrodes 0.47 eV (94%), with 71% of signs right. In GaN the Fermi level always came out too near the valence band, by up to 1.2 eV. In our own tests, HSE06 in the whole stack differed from its edges alone by a mean of 0.15 eV, and by up to 0.7 (25%). An electrode twice as thick moved two stacks' barriers by up to 0.07 eV (3%), and Quantum ESPRESSO matched VASP's PBEsol barriers to a mean of 0.01 eV (under 1%). Faces of nearly the same energy can have very different barriers, and the search can miss a lower one. Between HfO₂, Hf₀.₅Zr₀.₅O₂ and ZrO₂ on one electrode, beyond the usual shift between those films, 30% of the barriers differed by over 0.25 eV (14% of their mean), and the worst by 2.5 eV, which can reverse the change on switching. So such a difference may come from the face that was found, and not from the film or electrode."], "members": [{"member": "AlN", "note": "Its cell has 75 Å², with an electrode strained by up to 4%. It has doubts on a distorted electrode and spin. ", "HSE06's edges on r²SCAN+rVV10's line-up": 3.52}, {"member": "GaN", "note": "Its cell has 79 Å², with an electrode strained by up to 2%. It has doubts on a distorted electrode and spin. ", "HSE06's edges on r²SCAN+rVV10's line-up": 1.65}]}, {"quantity": "the electron barrier at the top electrode, with the polarisation pointing away from it, in eV", "methods_and_checks": ["Each is a shorted, periodic stack at 0 K, relaxed in r²SCAN+rVV10 in VASP from one domain, with interfaces that the learned potential PET-MAD proposed. The other methods are single points on that structure. The electrodes are strained onto the film, by amounts and in cells that can differ between members. An alloy is one ordered arrangement. A stack with an electrode of pure Fe, Co or Ni has collinear spin, and any other has no spin, even if it's magnetic. A barrier is the distance from the Fermi level to the film's band edge, extrapolated to its outermost cations along the straight line of the electrostatic potential at its middle's atoms, whose slope is the field. In a polar (001) fluorite that line is fitted with a tail from each face, which falls to 31% a plane, so its field is the one that the middle would have without the faces' distortions. These ideal interfaces miss our marks against measured ones, which are rough, oxidised and full of defects. Our 52 barriers with HSE06's edges are a mean of 0.6 eV (28%) off, counting three that we couldn't calculate as wholly wrong, and their changes between electrodes 0.47 eV (94%), with 71% of signs right. In GaN the Fermi level always came out too near the valence band, by up to 1.2 eV. In our own tests, HSE06 in the whole stack differed from its edges alone by a mean of 0.15 eV, and by up to 0.7 (25%). An electrode twice as thick moved two stacks' barriers by up to 0.07 eV (3%), and Quantum ESPRESSO matched VASP's PBEsol barriers to a mean of 0.01 eV (under 1%). Faces of nearly the same energy can have very different barriers, and the search can miss a lower one. Between HfO₂, Hf₀.₅Zr₀.₅O₂ and ZrO₂ on one electrode, beyond the usual shift between those films, 30% of the barriers differed by over 0.25 eV (14% of their mean), and the worst by 2.5 eV, which can reverse the change on switching. So such a difference may come from the face that was found, and not from the film or electrode."], "members": [{"member": "AlN", "note": "Its cell has 75 Å², with an electrode strained by up to 4%. It has doubts on a distorted electrode and spin. ", "r²SCAN+rVV10": 3.43, "PBEsol": 2.85, "LDA": 2.96, "RPBE": 2.94, "TASK": 4.35}, {"member": "GaN", "note": "Its cell has 79 Å², with an electrode strained by up to 2%. It has doubts on a distorted electrode and spin. ", "r²SCAN+rVV10": 1.28, "PBEsol": 0.95, "LDA": 1.01, "RPBE": 1.03}], "agreement": {"margin": 0.05, "all methods": {"on_each_member's_sign": {"agree": 2, "disagree": 0}, "on_each_pair's_order": {"agree": 1, "disagree": 0}}, "PBEsol against r²SCAN+rVV10": {"on_each_member's_sign": {"agree": 2, "disagree": 0}, "on_each_pair's_order": {"agree": 1, "disagree": 0}, "mean_difference": -0.455, "mean_absolute_difference_as_percent_of_the_mean_size": 19.3, "mean_absolute_difference_in_changes_between_members_as_percent_of_their_mean_size": 11.6}, "LDA against r²SCAN+rVV10": {"on_each_member's_sign": {"agree": 2, "disagree": 0}, "on_each_pair's_order": {"agree": 1, "disagree": 0}, "mean_difference": -0.37, "mean_absolute_difference_as_percent_of_the_mean_size": 15.7, "mean_absolute_difference_in_changes_between_members_as_percent_of_their_mean_size": 9.3}, "RPBE against r²SCAN+rVV10": {"on_each_member's_sign": {"agree": 2, "disagree": 0}, "on_each_pair's_order": {"agree": 1, "disagree": 0}, "mean_difference": -0.37, "mean_absolute_difference_as_percent_of_the_mean_size": 15.7, "mean_absolute_difference_in_changes_between_members_as_percent_of_their_mean_size": 11.2}}}, {"quantity": "the upward polarisation in the film's middle, as a share of the bulk's at the same strain, after relaxing from the upward state", "methods_and_checks": ["Each is a shorted, periodic stack at 0 K, relaxed in r²SCAN+rVV10 in VASP from one domain, with interfaces that the learned potential PET-MAD proposed. The other methods are single points on that structure. The electrodes are strained onto the film, by amounts and in cells that can differ between members. An alloy is one ordered arrangement. A stack with an electrode of pure Fe, Co or Ni has collinear spin, and any other has no spin, even if it's magnetic. The barriers' changes on switching also miss our mark. Eight are a mean of 0.7 eV (130%) from measured ones, which is worse than guessing no change. SrRuO₃'s screening length on BaTiO₃ is 2.1 and 3.4 times two measured ones. An electrode twice as thick moved two stacks' changes by 0.05 eV (14 and 10%). Faces of nearly the same energy can have very different barriers, and the search can miss a lower one. Between HfO₂, Hf₀.₅Zr₀.₅O₂ and ZrO₂ on one electrode, beyond the usual shift between those films, 30% of the barriers differed by over 0.25 eV (14% of their mean), and the worst by 2.5 eV, which can reverse the change on switching. So such a difference may come from the face that was found, and not from the film or electrode."], "members": [{"member": "AlN", "note": "Its cell has 75 Å², with an electrode strained by up to 4%. It has doubts on a distorted electrode and spin. ", "r²SCAN+rVV10": 0.99}, {"member": "Al₀.₆₇Sc₀.₃₃N", "note": "Its cell has 83 Å², with an electrode strained by up to 5%. Polarised upwards: Its middle is no longer one crystal: its layers differ, or its cells side by side do, as in domains. So no barrier or polarisation is given. The film is reconstructed at the face that the polarisation points away from, which can move a barrier by several tenths of an eV. It has doubts on a distorted electrode. "}, {"member": "GaN", "note": "Its cell has 79 Å², with an electrode strained by up to 2%. It has doubts on a distorted electrode and spin. ", "r²SCAN+rVV10": 1.0}]}, {"quantity": "the top electrode's electron barrier with the polarisation pointing away from it, less that with it pointing towards it, in eV", "methods_and_checks": ["Each is a shorted, periodic stack at 0 K, relaxed in r²SCAN+rVV10 in VASP from one domain, with interfaces that the learned potential PET-MAD proposed. The other methods are single points on that structure. The electrodes are strained onto the film, by amounts and in cells that can differ between members. An alloy is one ordered arrangement. A stack with an electrode of pure Fe, Co or Ni has collinear spin, and any other has no spin, even if it's magnetic. A barrier is the distance from the Fermi level to the film's band edge, extrapolated to its outermost cations along the straight line of the electrostatic potential at its middle's atoms, whose slope is the field. In a polar (001) fluorite that line is fitted with a tail from each face, which falls to 31% a plane, so its field is the one that the middle would have without the faces' distortions. A cubic electrode on a perovskite starts from one registry in both polarities, and otherwise each polarity has its own lowest interfaces. A change in their bonding can outweigh the imperfect screening, and reverse the sign. The barriers' changes on switching also miss our mark. Eight are a mean of 0.7 eV (130%) from measured ones, which is worse than guessing no change. SrRuO₃'s screening length on BaTiO₃ is 2.1 and 3.4 times two measured ones. An electrode twice as thick moved two stacks' changes by 0.05 eV (14 and 10%). Faces of nearly the same energy can have very different barriers, and the search can miss a lower one. Between HfO₂, Hf₀.₅Zr₀.₅O₂ and ZrO₂ on one electrode, beyond the usual shift between those films, 30% of the barriers differed by over 0.25 eV (14% of their mean), and the worst by 2.5 eV, which can reverse the change on switching. So such a difference may come from the face that was found, and not from the film or electrode."], "members": [{"member": "AlN", "note": "Its cell has 75 Å², with an electrode strained by up to 4%. It has doubts on a distorted electrode and spin. ", "r²SCAN+rVV10": 0.49, "PBEsol": 0.45, "LDA": 0.46, "RPBE": 0.46, "TASK": 0.54}, {"member": "GaN", "note": "Its cell has 79 Å², with an electrode strained by up to 2%. It has doubts on a distorted electrode and spin. ", "r²SCAN+rVV10": 0.18, "PBEsol": 0.17, "LDA": 0.18, "RPBE": 0.17}], "agreement": {"margin": 0.05, "all methods": {"on_each_member's_sign": {"agree": 2, "disagree": 0}, "on_each_pair's_order": {"agree": 1, "disagree": 0}}, "PBEsol against r²SCAN+rVV10": {"on_each_member's_sign": {"agree": 2, "disagree": 0}, "on_each_pair's_order": {"agree": 1, "disagree": 0}, "mean_difference": -0.025, "mean_absolute_difference_as_percent_of_the_mean_size": 7.5, "mean_absolute_difference_in_changes_between_members_as_percent_of_their_mean_size": 9.7}, "LDA against r²SCAN+rVV10": {"on_each_member's_sign": {"agree": 2, "disagree": 0}, "on_each_pair's_order": {"agree": 1, "disagree": 0}, "mean_difference": -0.015, "mean_absolute_difference_as_percent_of_the_mean_size": 4.5, "mean_absolute_difference_in_changes_between_members_as_percent_of_their_mean_size": 9.7}, "RPBE against r²SCAN+rVV10": {"on_each_member's_sign": {"agree": 2, "disagree": 0}, "on_each_pair's_order": {"agree": 1, "disagree": 0}, "mean_difference": -0.02, "mean_absolute_difference_as_percent_of_the_mean_size": 6.0, "mean_absolute_difference_in_changes_between_members_as_percent_of_their_mean_size": 6.5}}}, {"quantity": "the top electrode's effective screening length, in Å", "methods_and_checks": ["Each is a shorted, periodic stack at 0 K, relaxed in r²SCAN+rVV10 in VASP from one domain, with interfaces that the learned potential PET-MAD proposed. The other methods are single points on that structure. The electrodes are strained onto the film, by amounts and in cells that can differ between members. An alloy is one ordered arrangement. A stack with an electrode of pure Fe, Co or Ni has collinear spin, and any other has no spin, even if it's magnetic. A barrier is the distance from the Fermi level to the film's band edge, extrapolated to its outermost cations along the straight line of the electrostatic potential at its middle's atoms, whose slope is the field. In a polar (001) fluorite that line is fitted with a tail from each face, which falls to 31% a plane, so its field is the one that the middle would have without the faces' distortions. The effective screening length is ε₀ times the barrier's change on switching, over the displacement field's. A cubic electrode on a perovskite starts from one registry in both polarities, and otherwise each polarity has its own lowest interfaces. A change in their bonding can outweigh the imperfect screening, and reverse the sign. The barriers' changes on switching also miss our mark. Eight are a mean of 0.7 eV (130%) from measured ones, which is worse than guessing no change. SrRuO₃'s screening length on BaTiO₃ is 2.1 and 3.4 times two measured ones. An electrode twice as thick moved two stacks' changes by 0.05 eV (14 and 10%). Faces of nearly the same energy can have very different barriers, and the search can miss a lower one. Between HfO₂, Hf₀.₅Zr₀.₅O₂ and ZrO₂ on one electrode, beyond the usual shift between those films, 30% of the barriers differed by over 0.25 eV (14% of their mean), and the worst by 2.5 eV, which can reverse the change on switching. So such a difference may come from the face that was found, and not from the film or electrode."], "members": [{"member": "AlN", "note": "Its cell has 75 Å², with an electrode strained by up to 4%. It has doubts on a distorted electrode and spin. ", "r²SCAN+rVV10": 0.016}, {"member": "GaN", "note": "Its cell has 79 Å², with an electrode strained by up to 2%. It has doubts on a distorted electrode and spin. ", "r²SCAN+rVV10": 0.006}]}, {"quantity": "the field along the polarisation, in MV/cm", "methods_and_checks": ["Each is a shorted, periodic stack at 0 K, relaxed in r²SCAN+rVV10 in VASP from one domain, with interfaces that the learned potential PET-MAD proposed. The other methods are single points on that structure. The electrodes are strained onto the film, by amounts and in cells that can differ between members. An alloy is one ordered arrangement. A stack with an electrode of pure Fe, Co or Ni has collinear spin, and any other has no spin, even if it's magnetic. A barrier is the distance from the Fermi level to the film's band edge, extrapolated to its outermost cations along the straight line of the electrostatic potential at its middle's atoms, whose slope is the field. In a polar (001) fluorite that line is fitted with a tail from each face, which falls to 31% a plane, so its field is the one that the middle would have without the faces' distortions. A cubic electrode on a perovskite starts from one registry in both polarities, and otherwise each polarity has its own lowest interfaces. A change in their bonding can outweigh the imperfect screening, and reverse the sign. The barriers' changes on switching also miss our mark. Eight are a mean of 0.7 eV (130%) from measured ones, which is worse than guessing no change. SrRuO₃'s screening length on BaTiO₃ is 2.1 and 3.4 times two measured ones. An electrode twice as thick moved two stacks' changes by 0.05 eV (14 and 10%). Faces of nearly the same energy can have very different barriers, and the search can miss a lower one. Between HfO₂, Hf₀.₅Zr₀.₅O₂ and ZrO₂ on one electrode, beyond the usual shift between those films, 30% of the barriers differed by over 0.25 eV (14% of their mean), and the worst by 2.5 eV, which can reverse the change on switching. So such a difference may come from the face that was found, and not from the film or electrode."], "members": [{"member": "AlN", "note": "Its cell has 75 Å², with an electrode strained by up to 4%. It has doubts on a distorted electrode and spin. ", "r²SCAN+rVV10": -2.81, "PBEsol": -2.59, "LDA": -2.66, "RPBE": -2.63, "TASK": -3.12}, {"member": "GaN", "note": "Its cell has 79 Å², with an electrode strained by up to 2%. It has doubts on a distorted electrode and spin. ", "r²SCAN+rVV10": -0.97, "PBEsol": -0.93, "LDA": -0.98, "RPBE": -0.95}], "agreement": {"margin": 0.3, "all methods": {"on_each_member's_sign": {"agree": 2, "disagree": 0}, "on_each_pair's_order": {"agree": 1, "disagree": 0}}, "PBEsol against r²SCAN+rVV10": {"on_each_member's_sign": {"agree": 2, "disagree": 0}, "on_each_pair's_order": {"agree": 1, "disagree": 0}, "mean_difference": 0.13, "mean_absolute_difference_as_percent_of_the_mean_size": 6.9, "mean_absolute_difference_in_changes_between_members_as_percent_of_their_mean_size": 9.8}, "LDA against r²SCAN+rVV10": {"on_each_member's_sign": {"agree": 2, "disagree": 0}, "on_each_pair's_order": {"agree": 1, "disagree": 0}, "mean_difference": 0.07, "mean_absolute_difference_as_percent_of_the_mean_size": 4.2, "mean_absolute_difference_in_changes_between_members_as_percent_of_their_mean_size": 8.7}, "RPBE against r²SCAN+rVV10": {"on_each_member's_sign": {"agree": 2, "disagree": 0}, "on_each_pair's_order": {"agree": 1, "disagree": 0}, "mean_difference": 0.1, "mean_absolute_difference_as_percent_of_the_mean_size": 5.3, "mean_absolute_difference_in_changes_between_members_as_percent_of_their_mean_size": 8.7}}}]}